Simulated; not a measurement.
{"formula": "BaMo3Te3", "space_group": "P6_3/m", "property": "band gap", "method": {"name": "HSE06, without phonons or spin–orbit coupling, but for the values that name the coupling", "program": "dft", "known_error": "In our tests HSE06 closed several narrow gaps, of up to 0.3 eV, and an optical one of 0.75 eV. A zero can also be false where the real crystal has a lower symmetry."}, "notes": ["The calculation keeps the crystal's symmetry, so it could miss a gap that needs orbitals or charges to order, or atoms to pair."], "values": {"band_gap_eV": 0.0, "band_gap_with_spin_orbit_eV": 0.0}, "structure": {"cell": {"a": 9.567, "c": 4.581}, "sites": [["Ba", "2c", "1/3", "2/3", 0.25], ["Mo", "6h", 0.032, 0.1728, 0.25], ["Te", "6h", 0.374, 0.3077, 0.25]], "relaxed_in": "r²SCAN+rVV10", "starting_structure": "a calculated one from the Open Quantum Materials Database"}, "ground_state": {"method": "r²SCAN+rVV10", "program": "dft", "energy_above_hull_meV_per_atom": 52, "band_gap_eV": 0.0, "band_gap_with_spin_orbit_eV": 0.0, "magnetic_order": "none"}, "notes_on_the_results": {"notes": ["When HSE06 is made self-consistent with spin–orbit coupling, there is still no gap."]}, "run_times": {"this_property": ["HSE06 single point with band energies (14 atoms, 54 k-points, bands at 4 k-points): 3.2 min on 16 vCPUs (AMD EPYC).", "HSE06 single point (14 atoms, 54 k-points): 1.9 min on 16 vCPUs (AMD EPYC).", "r²SCAN+SOC single point with band energies (14 atoms, 112 k-points, with a search for the band edges over many further k-points): 52 s on 16 vCPUs (AMD EPYC).", "HSE06+SOC single point with band energies (14 atoms, 54 k-points, bands at 1 k-point): 16 min on 16 vCPUs (AMD EPYC).", "r²SCAN single point (14 atoms, 45 k-points): 8 s on 4 vCPUs (AMD EPYC).", "r²SCAN single point (14 atoms, 297 k-points): 10 s on 16 vCPUs (AMD EPYC).", "r²SCAN single point with band energies (14 atoms, 144 k-points, bands at 100 k-points): 53 s on 16 vCPUs (Intel Xeon).", "Together these used 6.0 vCPU-hours."]}}